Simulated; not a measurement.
{"material": "amorphous Al₀.₈Ti₀.₂O₁.₆ on 4H-SiC", "family": "amorphous insulators on GaN and silicon carbide", "design": {"channel": "4H-SiC", "host": "Al", "guest": "Ti", "share": 0.2, "nitrogen": 0}, "what": "one cell of amorphous Al₀.₈Ti₀.₂O₁.₆", "formula": "Al36Ti9O72", "method": "Quenched from the melt with the learned potential PET-MAD, which also gave the vibrations, and relaxed with its cell in r²SCAN (our DFT code). The gap with vibrations is from one snapshot, so its difference from the gap at rest is noisy. A gap is at Γ. It passes over one filled level for every 20 anions, and up to as many empty ones that are spread over fewer than ten atoms. Our DFT code is version 0.2.0, and VASP is version 6.6.1, in our patched build r10. PET-MAD gives forces in two ways, as the gradient of its energy and by a quicker direct prediction, which needn't agree with it. This cell was quenched with the gradient, and the glasses in the method's own check against measurements with the direct forces. The optical permittivity is from r²SCAN in VASP.", "check_against_measurements": {"summary": "Barriers for holes were compared with 18 photoemission values from three groups, mostly of simple oxides on GaN. A change of insulator within one group's values was 0.63 eV off, against 1.03 eV for predicting no change, but among the metal oxides alone it was hardly better than predicting no change. Barriers for electrons failed the same check (1.6 eV off, no better than no change), and oxynitrides, the interface's own dipole and the other properties are unchecked.", "properties": {"barrier for holes": {"bar": "missed, with an error in a change of 0.63 eV, where 0.5 was allowed and predicting no change gives 1.03", "least_change_taken_as_resolved": "0.65 eV"}}, "failed": {"barrier for electrons": "an error in a change of 1.63 eV, against a bar of 0.50 and 1.60 for predicting no change"}}, "known_limit": "Against 12 measured cases on GaN and SiC, ten of this method's conduction edges were within about 0.8 eV, as often high as low. MgO's was about 3 eV too low, and that of an oxide of Al and Ti 1.5 eV too high. So a change in the barrier for electrons between insulators was no better than predicting none.", "caveats": ["By our own rule, a cell is partly crystallised if its cations' strongest Bragg peak is over half a perfect crystal's. Glassy ones have 0.15 to 0.4 of it, and some lie between.", "The hybrid's gaps of these glasses can miss those of real films by about 2 eV either way. Silica's is 9.9 eV against a measured 8.9 (Afanas'ev and Stesmans, 2000), and MgO's barriers on GaN are 2.3 eV for holes and 0.1 for electrons, against a measured 1.2 and 2.8 (Supardan and colleagues, 2019)."], "quench_ps": 13.8, "partly_crystallised": false, "density_g_cm3": 3.059, "optical_permittivity_zz": 3.031, "gap_ev": {"r2scan": 4.071, "hse06": 5.415, "dielectric_dependent_pbe0": 7.04, "dielectric_dependent_pbe0_with_vibrations": 6.978}, "cations": {"Al": {"anions_around": 4.444, "median_bond_angstrom": 1.805}, "Ti": {"anions_around": 4.889, "median_bond_angstrom": 1.893}}, "largest_force_left_ev_angstrom": 0.026, "structure_from_learned_potential": {"lattice_angstrom": [[11.181, 0.0, 0.0], [0.0, 11.181, 0.0], [0.0, 0.0, 11.181]], "sites_fractional": [["Al", 0.4191, 0.1865, 0.5315], ["O", 0.8194, 0.2966, 0.0019], ["Al", 0.9727, 0.3155, 0.6644], ["O", 0.5071, 0.9859, 0.7728], ["O", 0.5508, 0.6027, 0.5182], ["O", 0.5905, 0.401, 0.6654], ["O", 0.834, 0.9159, 0.1886], ["Al", 0.691, 0.3787, 0.949], ["O", 0.303, 0.0106, 0.6233], ["Al", 0.4004, 0.6431, 0.0885], ["O", 0.7469, 0.683, 0.6546], ["O", 0.2292, 0.3413, 0.3392], ["O", 0.5082, 0.7381, 0.3078], ["O", 0.9311, 0.5126, 0.1021], ["Al", 0.0987, 0.1845, 0.1368], ["O", 0.4558, 0.2346, 0.162], ["O", 0.6786, 0.5271, 0.8908], ["O", 0.5862, 0.4809, 0.3115], ["O", 0.4493, 0.1996, 0.6947], ["O", 0.8747, 0.8566, 0.7516], ["O", 0.4054, 0.596, 0.9378], ["O", 0.9337, 0.5861, 0.8626], ["O", 0.0163, 0.9367, 0.3754], ["O", 0.4092, 0.0916, 0.9392], ["O", 0.6124, 0.1836, 0.3182], ["Al", 0.0356, 0.5548, 0.9802], ["Ti", 0.6115, 0.3358, 0.2276], ["O", 0.1246, 0.7118, 0.7568], ["Al", 0.1884, 0.8008, 0.0663], ["Al", 0.9259, 0.5864, 0.2455], ["Ti", 0.0768, 0.8439, 0.8365], ["O", 0.7642, 0.6636, 0.2405], ["Al", 0.2924, 0.8844, 0.5226], ["O", 0.2588, 0.2421, 0.5562], ["O", 0.155, 0.8004, 0.5205], ["O", 0.6179, 0.2871, 0.8462], ["Al", 0.001, 0.7853, 0.4338], ["Al", 0.8277, 0.8007, 0.2871], ["O", 0.1684, 0.5298, 0.5514], ["O", 0.8838, 0.9799, 0.5728], ["O", 0.9788, 0.3646, 0.5124], ["Al", 0.889, 0.3606, 0.1324], ["Al", 0.6149, 0.6252, 0.2409], ["O", 0.5368, 0.6873, 0.7707], ["Al", 0.8546, 0.3363, 0.3978], ["O", 0.4712, 0.9834, 0.194], ["O", 0.2909, 0.8994, 0.3566], ["O", 0.0901, 0.5406, 0.3115], ["Al", 0.8061, 0.893, 0.8963], ["O", 0.1166, 0.3645, 0.7201], ["Al", 0.4363, 0.6717, 0.4344], ["O", 0.1189, 0.0965, 0.4823], ["O", 0.9742, 0.7304, 0.2856], ["Al", 0.9312, 0.0244, 0.7163], ["Al", 0.6012, 0.0324, 0.6527], ["Al", 0.4084, 0.8555, 0.2503], ["Al", 0.5678, 0.669, 0.931], ["Al", 0.7044, 0.2934, 0.7075], ["Al", 0.3734, 0.0808, 0.7743], ["O", 0.5501, 0.0879, 0.5128], ["O", 0.8513, 0.1682, 0.4195], ["Al", 0.3767, 0.2169, 0.0281], ["Al", 0.0195, 0.5112, 0.4566], ["Al", 0.4735, 0.1196, 0.2709], ["O", 0.2167, 0.2203, 0.0354], ["O", 0.0199, 0.305, 0.1848], ["O", 0.9797, 0.0943, 0.0728], ["O", 0.3329, 0.5772, 0.375], ["O", 0.1112, 0.902, 0.1594], ["O", 0.4922, 0.8118, 0.9677], ["O", 0.6138, 0.3897, 0.0822], ["O", 0.8558, 0.0605, 0.8502], ["O", 0.3661, 0.1354, 0.3867], ["O", 0.5569, 0.6359, 0.0977], ["O", 0.1995, 0.8775, 0.93], ["O", 0.0008, 0.1612, 0.6607], ["O", 0.7126, 0.3333, 0.4799], ["Al", 0.8072, 0.8364, 0.6012], ["O", 0.781, 0.3319, 0.2445], ["Ti", 0.2395, 0.4867, 0.2817], ["Ti", 0.5786, 0.434, 0.5021], ["Ti", 0.1641, 0.2846, 0.8767], ["O", 0.8322, 0.8052, 0.4458], ["O", 0.9879, 0.6529, 0.5293], ["Ti", 0.5796, 0.7307, 0.6342], ["Ti", 0.5274, 0.9614, 0.9476], ["O", 0.4147, 0.7847, 0.5425], ["O", 0.8407, 0.3581, 0.732], ["O", 0.9504, 0.8681, 0.966], ["O", 0.4598, 0.3377, 0.4815], ["O", 0.6554, 0.8869, 0.6181], ["O", 0.3572, 0.433, 0.7149], ["O", 0.0839, 0.9698, 0.7288], ["O", 0.7115, 0.1501, 0.6411], ["O", 0.0189, 0.247, 0.8954], ["Al", 0.312, 0.4759, 0.9675], ["Al", 0.6888, 0.1692, 0.4646], ["O", 0.2296, 0.1569, 0.7847], ["O", 0.3825, 0.3387, 0.9205], ["Ti", 0.7893, 0.6264, 0.8136], ["O", 0.3177, 0.5087, 0.1282], ["Al", 0.9616, 0.0615, 0.4638], ["O", 0.158, 0.451, 0.9402], ["Al", 0.8994, 0.1659, 0.9542], ["Al", 0.1521, 0.9625, 0.2994], ["Al", 0.9619, 0.9387, 0.1075], ["Al", 0.4764, 0.3387, 0.7732], ["O", 0.6821, 0.9733, 0.9605], ["O", 0.3238, 0.7685, 0.1458], ["O", 0.1651, 0.1142, 0.2601], ["O", 0.1174, 0.6699, 0.0369], ["Al", 0.1592, 0.0999, 0.6449], ["Ti", 0.2412, 0.3972, 0.6182], ["O", 0.8847, 0.4915, 0.3654], ["Al", 0.2177, 0.1944, 0.3942], ["Al", 0.123, 0.6725, 0.6095], ["O", 0.7277, 0.7457, 0.9076]]}, "structure_after_r2scan": {"lattice_angstrom": [[11.044, 0.081, 0.112], [0.081, 11.202, 0.01], [0.112, 0.01, 11.208]], "sites_fractional": [["Al", 0.4172, 0.1825, 0.5341], ["O", 0.8163, 0.2977, 0.0049], ["Al", 0.9734, 0.3154, 0.6627], ["O", 0.5091, 0.9862, 0.7763], ["O", 0.5512, 0.6017, 0.5205], ["O", 0.5894, 0.3993, 0.6663], ["O", 0.8336, 0.916, 0.1875], ["Al", 0.6863, 0.379, 0.9505], ["O", 0.3065, 0.0116, 0.6211], ["Al", 0.3999, 0.6352, 0.0952], ["O", 0.7491, 0.6844, 0.6545], ["O", 0.2284, 0.3411, 0.3493], ["O", 0.5116, 0.739, 0.3088], ["O", 0.9335, 0.5123, 0.1025], ["Al", 0.0956, 0.1853, 0.139], ["O", 0.4513, 0.2338, 0.163], ["O", 0.6751, 0.5271, 0.8927], ["O", 0.5831, 0.4829, 0.3127], ["O", 0.4485, 0.1979, 0.6969], ["O", 0.8726, 0.8604, 0.7501], ["O", 0.405, 0.5963, 0.9427], ["O", 0.9334, 0.5851, 0.862], ["O", 0.0176, 0.9363, 0.3696], ["O", 0.406, 0.0927, 0.9421], ["O", 0.6125, 0.1832, 0.3166], ["Al", 0.0356, 0.5586, 0.979], ["Ti", 0.6082, 0.337, 0.23], ["O", 0.1254, 0.7118, 0.7533], ["Al", 0.1936, 0.8006, 0.0616], ["Al", 0.9276, 0.5865, 0.246], ["Ti", 0.0823, 0.8447, 0.8353], ["O", 0.7669, 0.6638, 0.2402], ["Al", 0.2919, 0.8868, 0.52], ["O", 0.2546, 0.236, 0.5606], ["O", 0.1546, 0.8011, 0.5175], ["O", 0.6169, 0.2868, 0.8478], ["Al", 0.0029, 0.7861, 0.4304], ["Al", 0.8281, 0.8014, 0.2862], ["O", 0.1678, 0.5285, 0.5497], ["O", 0.8874, 0.9796, 0.5715], ["O", 0.9792, 0.3631, 0.5105], ["Al", 0.8872, 0.3622, 0.132], ["Al", 0.6169, 0.6245, 0.2407], ["O", 0.537, 0.6874, 0.7718], ["Al", 0.8568, 0.336, 0.3939], ["O", 0.4744, 0.9823, 0.1908], ["O", 0.2931, 0.8996, 0.3538], ["O", 0.0914, 0.5402, 0.3115], ["Al", 0.8068, 0.8916, 0.8967], ["O", 0.1161, 0.3648, 0.7187], ["Al", 0.4382, 0.6723, 0.4353], ["O", 0.1191, 0.0929, 0.4813], ["O", 0.977, 0.7301, 0.2833], ["Al", 0.9309, 0.0244, 0.7154], ["Al", 0.602, 0.0335, 0.6538], ["Al", 0.4119, 0.8538, 0.2469], ["Al", 0.5665, 0.6697, 0.9323], ["Al", 0.705, 0.2925, 0.7092], ["Al", 0.373, 0.0799, 0.7789], ["O", 0.5528, 0.0881, 0.5136], ["O", 0.8531, 0.1678, 0.4155], ["Al", 0.3737, 0.2184, 0.03], ["Al", 0.0179, 0.5107, 0.4574], ["Al", 0.475, 0.1181, 0.2685], ["O", 0.2122, 0.2253, 0.0362], ["O", 0.0127, 0.302, 0.1955], ["O", 0.9786, 0.0958, 0.0731], ["O", 0.3354, 0.5796, 0.3736], ["O", 0.115, 0.9046, 0.1535], ["O", 0.4928, 0.8137, 0.9673], ["O", 0.6072, 0.3906, 0.0844], ["O", 0.856, 0.0623, 0.8508], ["O", 0.3683, 0.1342, 0.388], ["O", 0.5581, 0.6353, 0.099], ["O", 0.2079, 0.8764, 0.9247], ["O", 0.0016, 0.1619, 0.6631], ["O", 0.7108, 0.3322, 0.4768], ["Al", 0.8083, 0.8372, 0.6005], ["O", 0.7776, 0.3362, 0.2448], ["Ti", 0.2424, 0.4845, 0.2868], ["Ti", 0.5759, 0.4325, 0.5043], ["Ti", 0.162, 0.2868, 0.8749], ["O", 0.8316, 0.8078, 0.4441], ["O", 0.9873, 0.6545, 0.5272], ["Ti", 0.5801, 0.731, 0.6344], ["Ti", 0.5273, 0.9626, 0.9516], ["O", 0.4137, 0.7849, 0.5424], ["O", 0.8398, 0.3608, 0.7312], ["O", 0.953, 0.8692, 0.9643], ["O", 0.454, 0.3379, 0.4877], ["O", 0.6538, 0.8869, 0.6166], ["O", 0.354, 0.4321, 0.7158], ["O", 0.0863, 0.9693, 0.7279], ["O", 0.7127, 0.1506, 0.6414], ["O", 0.0156, 0.2505, 0.8971], ["Al", 0.3101, 0.4768, 0.9673], ["Al", 0.6896, 0.1689, 0.4623], ["O", 0.2272, 0.1552, 0.7873], ["O", 0.3812, 0.3388, 0.9206], ["Ti", 0.7877, 0.624, 0.8125], ["O", 0.3154, 0.5025, 0.1297], ["Al", 0.9626, 0.059, 0.4592], ["O", 0.1566, 0.4529, 0.9384], ["Al", 0.8969, 0.166, 0.9549], ["Al", 0.1552, 0.9622, 0.2935], ["Al", 0.9629, 0.9399, 0.1053], ["Al", 0.4742, 0.3367, 0.774], ["O", 0.6837, 0.9726, 0.9656], ["O", 0.326, 0.766, 0.1461], ["O", 0.1677, 0.1148, 0.2587], ["O", 0.1189, 0.673, 0.032], ["Al", 0.1609, 0.102, 0.6441], ["Ti", 0.2434, 0.3958, 0.6146], ["O", 0.8839, 0.4922, 0.3658], ["Al", 0.2174, 0.1914, 0.395], ["Al", 0.1232, 0.673, 0.6063], ["O", 0.7286, 0.7442, 0.9073]]}, "run_times": ["r²SCAN and HSE06 on the channel's crystal in our DFT code (8 atoms): 8 s on 16 vCPUs (Intel Xeon).", "melt and quench of the insulator on the channel with PET-MAD, 10 runs (284 atoms): 703 to 1,539 s each on 16 vCPUs (AMD EPYC, Intel Xeon).", "r²SCAN relaxation of the stack in our DFT code, 10 runs (380 atoms): 174 to 293 s each on 16 vCPUs (AMD EPYC, Intel Xeon).", "melt, quench and vibrations of the glass with PET-MAD, on its energy's gradient, 6 runs (117 atoms): 2,584 to 2,956 s each on 4 vCPUs (Intel Xeon).", "r²SCAN relaxation of the glass in our DFT code, 6 runs (117 atoms): 108 to 408 s each on 16 vCPUs (AMD EPYC, Intel Xeon).", "levels of the glass in our DFT code, once with HSE06 and twice with dielectric-dependent PBE0, 6 runs (117 atoms): 160 to 321 s each on 16 vCPUs (AMD EPYC, Intel Xeon)."]}